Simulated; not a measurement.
{"formula": "LiNO3", "space_group": "R-3c", "property": "surface energy and band edges", "of": {"face": "(1 0 -1 4)", "termination": "O, with LiNO at 0.73 Å beneath it as cut"}, "method": {"name": "r²SCAN on a slab, with HSE06 for the band edges that are marked so", "program": "dft", "known_error": "In our tests on ten faces, ionisation energies were on average 0.4 eV off in HSE06 and 0.8 in r²SCAN, and up to 1.1 and 1.7 too low (MgO), and seven faces' affinities 0.3 and 0.4 eV off on average, and up to 0.9 and 1.2; the surface energy is untested."}, "notes": ["The band edges are the crystal's own, and leave out the face's states in the gap.", "The cut breaks 11.6 Li–O (2.14 Å) bonds per nm², for the two new faces together.", "The slab is bare and stoichiometric. A learned potential (PET-OMat) chose its cut and starting positions, from which r²SCAN relaxed it, with its middle held. A reconstruction may have been missed.", "The remaining notes are on the crystal's structure and ground state.", "The gap in r²SCAN is typically 20 to 30% too narrow, by our tests."], "structure": {"cell": {"a": 4.676, "c": 14.959}, "sites": [["Li", "6b", 0, 0, 0], ["N", "6a", 0, 0, 0.25], ["O", "18e", 0.2675, 0, 0.25]], "relaxed_in": "r²SCAN", "starting_structure": "a calculated one from the Materials Project", "slab": {"atoms": 60, "thickness_A": 16.5, "surface_cell": {"a": 4.68, "b": 7.35, "gamma": 90.0}}}, "values": {"surface_energy_J_per_m2": 0.21, "ionisation_energy_eV": 7.62, "electron_affinity_eV": 3.95, "ionisation_energy_hse06_eV": 8.66, "electron_affinity_hse06_eV": 3.47, "gap_at_face_eV": 3.34, "filled_surface_states_above_valence_top_eV": 0.33, "tensile_surface_stress_averaged_over_directions_N_per_m": 0.6, "outer_atoms_move_out_from_slab_middle_A": {"O": -0.03}}, "ground_state": {"method": "r²SCAN", "program": "dft", "energy_above_hull_meV_per_atom": 0, "magnetic_order": "none"}, "run_times": {"this_property": ["The learned potential PET-OMat, first guess at the structure, which DFT may not use (10 atoms): 15 s on 4 vCPUs (AMD EPYC).", "The learned potential PET-OMat, screening and relaxations of candidate slabs, 3 runs (at most 128 atoms): from 99 s (1 face) to 6.0 min (13 faces) on 16 vCPUs, summing to 10 min.", "r²SCAN relaxation in a fixed cell (40 atoms, 12 k-points, cell with vacuum, 5 steps): 21 s on 4 vCPUs (Intel Xeon 6975P-C).", "r²SCAN relaxation in a fixed cell, 7 runs (cell with vacuum): from 18 s (60 atoms, 8 k-points, 5 steps) to 38 s (100 atoms, 8 k-points, 6 steps) on 16 vCPUs (AMD EPYC), summing to 2.9 min.", "r²SCAN single point, 6 runs: from 3 s (10 atoms, 135 k-points) to 22 s (40 atoms, 15 k-points, cell with vacuum) on 4 vCPUs, summing to 74 s.", "r²SCAN single point, 10 runs (cell with vacuum): from 9 s (60 atoms, 6 k-points) to 40 s (100 atoms, 15 k-points) on 16 vCPUs (AMD EPYC), summing to 3.1 min.", "r²SCAN single point with band energies, 4 runs (cell with vacuum): from 21 s (60 atoms, 15 k-points, bands at 22 k-points) to 61 s (100 atoms, 12 k-points, bands at 29 k-points) on 16 vCPUs (AMD EPYC), summing to 3.2 min.", "r²SCAN single point with band energies, 2 runs (10 atoms, bands at 1 k-point): 4 s (4×4×4 k-mesh) and 5 s (108 k-points) on 4 vCPUs (AMD EPYC).", "HSE06 single point with band energies (10 atoms, 4×4×4 k-mesh, bands at 3 k-points): 11 s on 16 vCPUs (AMD EPYC).", "HSE06 single point, 4 runs (6 k-points, cell with vacuum): from 23 s (40 atoms) to 54 s (60 atoms) on 16 vCPUs, summing to 2.5 min.", "Together these used 6.0 vCPU-hours.", "These runs were for 4 cuts of its faces together."]}}